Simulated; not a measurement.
{"formula": "CuZn2SbSe4", "space_group": "I-42m", "property": "effective masses", "method": {"name": "r²SCAN+rVV10 without spin–orbit coupling or phonons, as the bare bands' conductivity masses, averaged over each edge's carriers at 300 K", "program": "The DFT code and BoltzTraP2 26.3.1", "known_error": "In our tests against HSE06 with spin–orbit coupling, r²SCAN's mean masses were 8% off for the electrons of 12 semiconductors and 13% off for the holes of nine, which were mostly too light."}, "notes": ["A carrier's mass is the harmonic mean over directions.", "The distance to the next band is the least at one k-point, among the states within 0.1 eV of the edge.", "Spin–orbit coupling on its heavy atoms can change the masses markedly.", "Coordinates of k are in the reciprocal axes of the conventional cell.", "The remaining notes are on the crystal's structure and ground state.", "r²SCAN+rVV10 puts Cu's and Ag's filled d levels too high, so such a compound's gap is typically 0.6 to 1.1 eV too narrow, and can close."], "structure": {"cell": {"a": 5.808, "c": 11.644}, "sites": [["Cu", "2a", 0, 0, 0], ["Zn", "4d", 0, 0.5, 0.25], ["Sb", "2b", 0, 0, 0.5], ["Se", "8i", 0.2212, 0.2212, 0.1343]], "relaxed_in": "r²SCAN+rVV10", "starting_structure": "a calculated one from the Alexandria database"}, "values": {"electron_mass_mₑ": 0.69, "electron_masses_by_direction_mₑ": {"in the ab plane": 0.48, "along c": 5.0}, "electron_density_of_states_mass_mₑ": 1.3, "effective_density_of_conduction_states_at_300_K_per_cm3": 3.9e+19, "conduction_bottom_at": "near k = (0, 0, 0.78)", "distance_to_the_next_conduction_band_eV": 0.07, "hole_mass_mₑ": 0.72, "hole_masses_by_direction_mₑ": {"in the ab plane": 0.65, "along c": 0.93}, "hole_density_of_states_mass_mₑ": 1.8, "effective_density_of_valence_states_at_300_K_per_cm3": 6.1e+19, "valence_top_at": "near k = (0.34, 0, 0)", "distance_to_the_next_valence_band_eV": 0.88}, "ground_state": {"method": "r²SCAN+rVV10", "program": "dft", "energy_above_hull_meV_per_atom": 135, "magnetic_order": "none"}, "run_times": {"this_property": ["r²SCAN+rVV10 single point with band energies, 2 runs (8 atoms, 147 k-points): 11 s (bands at 2 k-points) and 15 s (bands at 30 k-points) on 4 vCPUs (AMD EPYC).", "r²SCAN+rVV10 single point with band energies, 5 runs (8 atoms, 147 k-points): from 14 s (bands at 133 k-points) to 28 s (bands at 320 k-points) on 16 vCPUs (AMD EPYC), summing to 1.7 min.", "BoltzTraP2, band interpolation and Boltzmann transport (8 atoms, 4 bands, 526 irreducible k-points): 17 s on 4 vCPUs (AMD EPYC).", "Together these used 30 vCPU-minutes."]}}